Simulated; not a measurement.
{"formula": "CaMg2Au4Al", "space_group": "R-3m", "property": "Bader charges", "method": {"name": "r²SCAN, with Bader's analysis of the density", "program": "our DFT code", "known_error": "In our tests on over 100 crystals, our DFT code's and VASP's mean charges of an element differed by 0.01 e in the median, and by about 0.3 e at most, in perchlorates, where our DFT code's match a calculation with all the electrons."}, "notes": ["Sites are numbered by element in the order of the structure's list, and are given only where an element's atoms differ by 0.05 e or more.", "A Bader charge is not an oxidation state: in a salt it's usually smaller, and in an alloy it also counts how the atoms share the space.", "Our own script averages the atoms' charges, and gives any maximum of the density on a bond between two like atoms of a non-metal or metalloid to those atoms.", "Electrons between the atoms, as in an electride, count as an atom's unless the density has a maximum there.", "The values leave out spin–orbit coupling."], "structure": {"cell": {"a": 4.56, "c": 25.584}, "sites": [["Ca", "3a", 0, 0, 0], ["Mg", "6c", 0, 0, 0.2428], ["Au", "6c", 0, 0, 0.1327], ["Au", "6c", 0, 0, 0.3976], ["Al", "3b", 0, 0, 0.5]], "relaxed_in": "r²SCAN", "starting_structure": "a calculated one from the Alexandria database"}, "values": {"mean_charges_e": {"Ca": 1.43, "Mg": 1.59, "Au": -1.59, "Al": 1.75}, "charges_of_unlike_sites_e": {"Au1": -1.44, "Au2": -1.74}, "mean_basin_volumes_Å3": {"Ca": 13.8, "Mg": 6.2, "Au": 30.0, "Al": 7.6}}, "ground_state": {"method": "r²SCAN", "program": "our DFT code", "energy_above_hull_meV_per_atom": 79, "magnetic_order": "none"}, "run_times": {"this_property": ["Our DFT code, r²SCAN single point with Bader charges (8 atoms, 722 k-points): 58 s on 4 vCPUs (Intel Xeon)."]}}